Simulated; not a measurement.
{"formula": "LiPb2IO6", "space_group": "C2/m", "property": "electric field gradients and quadrupole couplings", "method": {"name": "r²SCAN", "program": "dft", "known_error": "In our tests on 74 crystals, 83 quadrupole couplings of various elements lay typically 10% from the measured ones, and within 25% four times in five, though small ones can be far off."}, "notes": ["The gradients are for atoms at rest. Vzz is the tensor's principal value of largest size. A coupling is the size of eQVzz/h, for the isotope's tabulated quadrupole moment Q (Stone, IAEA, INDC(NDS)-0833, 2021). A site's number counts its element's sites in the structure's order.", "Spin–orbit coupling is left out, which can move the gradients at and beside Pb and I. In our tests it moved some heavy elements' by next to nothing, and Bi's in Bi₂Se₃ by over half.", "We haven't compared a gradient at Pb with measurement, so the known error doesn't cover it.", "The remaining notes are on the crystal's structure and ground state.", "The gap in r²SCAN is typically 20 to 30% too narrow, by our tests."], "structure": {"cell": {"a": 9.783, "b": 5.654, "c": 5.723, "beta": 125.45}, "sites": [["Li", "2a", 0, 0, 0], ["Pb", "4i", 0.2487, 0, 0.7441], ["I", "2d", 0, 0.5, 0.5], ["O", "4i", 0.2666, 0, 0.2205], ["O", "8j", 0.0257, 0.2642, 0.2953]], "relaxed_in": "r²SCAN", "starting_structure": "a calculated one from the Alexandria database"}, "values": {"sites": {"Li": {"Vzz_1e21_V_per_m2": -0.017, "asymmetry": 0.74, "isotope": "7Li", "quadrupole_coupling_size_MHz": 0.016, "highest_NQR_line_MHz": 0.009}, "Pb": {"Vzz_1e21_V_per_m2": -4.09, "asymmetry": 0.39}, "I": {"Vzz_1e21_V_per_m2": -0.85, "asymmetry": 0.44, "Vzz_axis": "towards a neighbouring O", "isotope": "127I", "quadrupole_coupling_size_MHz": 14.2, "highest_NQR_line_MHz": 4.11}, "O1": {"Vzz_1e21_V_per_m2": 13.1, "asymmetry": 0.02, "isotope": "17O", "quadrupole_coupling_size_MHz": 8.1, "highest_NQR_line_MHz": 2.43}, "O2": {"Vzz_1e21_V_per_m2": 12.7, "asymmetry": 0.04, "isotope": "17O", "quadrupole_coupling_size_MHz": 7.89, "highest_NQR_line_MHz": 2.37}}}, "ground_state": {"method": "r²SCAN", "program": "dft", "energy_above_hull_meV_per_atom": 0, "magnetic_order": "none"}, "notes_on_the_results": {"notes": ["By Löwdin's projections, I's p orbital along the axis of Vzz holds 0.83 electrons, and the two across it 0.84 each on average. These counts move charge from anions to cations, so they compare only between sites with like neighbours, and to about 0.03 electron. In our tests an imbalance of under 0.2 electron followed the gradient poorly.", "The remaining notes are on the crystal's structure and ground state.", "The crystal's relaxation began in space group P2_1/c with 20 atoms in the primitive cell, and ended within 0.03 Å of the higher symmetry of space group C2/m."]}, "run_times": {"this_property": ["r²SCAN single point with electric field gradients (10 atoms, 300 k-points): 19 s on 4 vCPUs (Intel Xeon).", "r²SCAN single point (10 atoms, 300 k-points): 13 s on 4 vCPUs (AMD EPYC).", "Together these used 2.1 vCPU-minutes."]}}